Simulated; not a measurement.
{"formula": "CuAuGa2S4", "space_group": "I-4", "property": "dielectric response", "method": {"name": "r²SCAN perturbation theory, at 0 K", "program": "dft", "known_error": "In our tests against measurements, in r²SCAN, electronic permittivities over 5, in transition metals' compounds, were typically 16% too high (12 crystals), and static ones under 20 in those compounds were 13% off (10, mostly measured at room temperature)."}, "notes": ["In our tests on crystals that have gaps under 1.5 eV and no Pb or Bi, the electronic permittivity was up to 40% off.", "Our six compounds of Cu had electronic permittivities 15 to 38% too high.", "The indices and the reflectance, at normal incidence, hold well below the gap and above the vibrations, and the polarisability is by Clausius and Mossotti's relation. A single permittivity is a mean over directions, and the single index and the reflectance follow from the mean electronic permittivity. The principal indices are listed lowest first, and the birefringence is their spread.", "Tensors have x along a and y in the plane of a and b, and a Born tensor is that of the atom at its site's listed position, with a row for each direction of the field. An element's sites are numbered in the structure's order.", "The listed frequencies are harmonic, at Γ and transverse, with each degenerate set given once. Stability away from Γ wasn't calculated.", "The static permittivity is for a cell that keeps its shape, so it leaves out any part from a piezoelectric strain.", "The values leave out spin–orbit coupling.", "The remaining notes are on the crystal's structure and ground state.", "r²SCAN puts Cu's and Ag's filled d levels too high, so such a compound's gap is typically 0.6 to 1.1 eV too narrow, and can close."], "caution": "Some of these results are doubtful; see the notes after them.", "values": {"static_permittivity": 13.4, "electronic_permittivity": 8.1, "ionic_permittivity": 5.32, "refractive_index": 2.85, "principal_refractive_indices": [2.82, 2.859, 2.859], "birefringence": 0.039, "reflectance_below_the_gap": 0.23, "electronic_polarisability_Å3_per_formula_unit": 26.6, "static_permittivity_tensor": [[14.2, 0, 0], [0, 14.2, 0], [0, 0, 11.9]], "electronic_permittivity_tensor": [[8.18, 0, 0], [0, 8.18, 0], [0, 0, 7.95]], "born_charges_e": [{"site": "Cu", "mean": 0.83, "tensor": [[0.83, 0.19, 0], [-0.19, 0.83, 0], [0, 0, 0.82]]}, {"site": "Au", "mean": 1.18, "tensor": [[1.21, -0.14, 0], [0.14, 1.21, 0], [0, 0, 1.11]]}, {"site": "Ga1", "mean": 2.83, "tensor": [[2.79, -0.06, 0], [0.06, 2.79, 0], [0, 0, 2.92]]}, {"site": "Ga2", "mean": 2.81, "tensor": [[2.76, -0.19, 0], [0.19, 2.76, 0], [0, 0, 2.93]]}, {"site": "S", "mean": -1.91, "tensor": [[-2.12, 0.17, -0.85], [0.08, -1.68, -0.06], [-0.78, -0.16, -1.95]]}], "infrared_active_frequencies_cm-1": [19, 32, 92, 105, 154, 189, 223, 242, 313, 329, 351, 365], "permittivity_that_each_adds": [2.12, 0.22, 0.01, 0.08, 0.08, 0.0, 0.7, 0.62, 0.85, 0.12, 0.25, 0.27], "other_optical_frequencies_cm-1": [285, 301, 346], "highest_polar_longitudinal_frequency_cm-1": 389}, "structure": {"cell": {"a": 5.471, "c": 10.604}, "sites": [["Cu", "2a", 0, 0, 0], ["Au", "2c", 0, 0.5, 0.25], ["Ga", "2b", 0, 0, 0.5], ["Ga", "2d", 0, 0.5, 0.75], ["S", "8g", 0.2348, 0.2662, 0.882]], "relaxed_in": "r²SCAN", "starting_structure": "a calculated one from the Open Quantum Materials Database"}, "ground_state": {"method": "r²SCAN", "program": "dft", "energy_above_hull_meV_per_atom": 60, "magnetic_order": "none"}, "notes_on_the_results": {"notes": ["The least direct gap is only 0.81 eV in r²SCAN, whose gaps are usually too narrow, so the electronic permittivity and the figures that grow with it may be too large. In our tests r²SCAN's ε∞ was 7% above measurement in GaAs, but 29% in Cu₂O, whose band edge has d states.", "Of the 5.32 that the ions add to the mean permittivity, 2.12 comes from the vibration at 19 cm⁻¹ (kinetic energy 54% Au, 17% Cu, 15% Ga and 14% S), 0.85 from that at 313 cm⁻¹ (65% S and 34% Ga) and 0.70 from that at 223 cm⁻¹ (77% S and 14% Ga). The polar vibrations' mean frequency, weighted by what each adds and taken over inverse squares, is 30 cm⁻¹.", "The lowest optical vibration's kinetic energy is 54% Au, 17% Cu, 15% Ga and 14% S, and the highest one's 80% S and 20% Ga.", "The lowest frequency is too near zero to tell whether the crystal would distort, since for such a vibration a real one under 20 cm⁻¹ can't be told from an imaginary one.", "The stiffness against its softest strain is too small, or too uncertain, to tell whether the structure is mechanically stable."]}, "run_times": {"this_property": ["r²SCAN DFPT Γ-point phonons, permittivity and Born charges with their ground state (8 atoms, 128 k-points, 10×10×10 k-mesh for the density and further k-points of its own for the field's response): 93 s on 16 vCPUs (Intel Xeon).", "r²SCAN DFPT Γ-point phonons with their ground state (8 atoms, 600 k-points): 84 s on 16 vCPUs (Intel Xeon).", "Together these used 47 vCPU-minutes."]}}